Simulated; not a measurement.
{"subject": "Diffusion of Pd along the Σ7 (21-30)[0001] symmetric tilt boundary of Ru (hcp)", "series": ["Solutes and the host's own atoms diffusing along the Σ7 (21-30)[0001] symmetric tilt boundary of Ru (hcp), in which the moving element changes", "Diffusion of Pd along grain boundaries of Ru (hcp), in which the boundary changes", "Diffusion of Pd along the Σ7 (21-30)[0001] symmetric tilt boundary of metals, in which the host changes"], "method": "Plane-wave PAW r²SCAN, at a cutoff of 450 eV, with no spin–orbit coupling, zero-point energy, tunnelling or entropy. The periodic cell has 108 sites and one defect, 8.3 Å from its images. Its size is fixed, as are the atoms at its second boundary, 12.2 Å away. The perfect crystal's cell has 96 sites, and meshes that are about as dense. A learned potential proposed the defect's forms and the hops between them, some of several atoms at once, within about 4.5 Å of the boundary. An optimiser of ours then relaxed on r²SCAN's forces the forms that might be lowest, and the forms and saddles of the lowest routes, aiming at 0.03 eV/Å, on 6 k-points and with a Gaussian smearing of 0.25 eV. Those runs had no spin. It passed by those of the host's hops that the potential, corrected by the case's DFT results, put about 0.3 eV or more under their route's top. For some lesser hop it found only a path that stays under the route's top, and no saddle. Hops in which atoms pass from site to site in a ring round the cell were left out. Each relaxed hop was traced from end to end, in steps that move no atom by more than about 1 Å, so a short one may have no points but its ends and its top. No frequencies were calculated. Each energy is a single point on 39 k-points, with a search for lower electronic states, extrapolated from a smearing of 0.15 eV. There the program solves a few k-points and interpolates to the rest, and the search's trials take a coarser mesh. The other methods are such single points on r²SCAN's deciding structures, on 39 k-points, scaled to their own volume of Ru: PBEsol (360 eV, lengths × 0.9954) and RPBE (360 eV, lengths × 1.0116). Lengths, charges and moments are r²SCAN's. A route is a chain of hops that carries Pd on without end, at least partly along the named direction, and its migration barrier is its highest point over that defect's lowest form. A guest and its vacancy or extra atom travel together, within about half the cell's width, so routes on which they part are left out. Each activation energy counts from the lowest state in its own cell, so where the boundary binds the mover it can have a higher one than the crystal and still carry more. An activation energy adds the cost of forming that defect from the lowest state of Pd in the same cell, with the host's atoms taken from or given to the perfect crystal.", "known_errors": "In random cases without a gap, a second search, twice as hard and on another potential, changed the easiest direction's value by 0.03 eV on average (2% of the mean value), and by over 0.1 eV in 4 of 32, and the other direction's by 0.02 eV on average (1% of the mean value), and by over 0.1 eV in 3 of 32. In tests, mostly of metals' grain boundaries, a new search in a cell of about twice the area changed the easiest direction's value by 0.15 eV on average (8% of the mean value), and by over 0.1 eV in 7 of 12, and the other direction's by 0.13 eV on average (6% of the mean value), and by over 0.1 eV in 3 of 11. One ordered boundary or interface at 0 K isn't a real one, which is more disordered and has many routes.", "lab_check": "This sort missed its lab check, of activation energies in metals. Differences between guests in one metal were off by 0.41 eV, or 148% of their measured size. Differences between metals' self-diffusion were off by 0.50 eV, or 54% of their measured size. Most guests' measurements are of the triple product, which includes segregation, and were compared with the route's top over the guest in the perfect crystal. The median of three of our higher-energy boundaries stood for a polycrystal. Each was taken in its easiest direction, though a real polycrystal needs the harder ones too.", "clean_boundary": {"method": "r²SCAN", "crystal": "hcp", "sigma": 7, "disorientation_deg": 21.79, "energy_J_m2": 1.841, "excess_volume_A": 0.29, "work_of_separation_J_m2": 5.22, "roomiest_hole_radius_A": 2.02, "roomiest_hole_radius_in_the_bulk_A": 1.89, "repeat_in_coincidence_cells": 1, "found_by": "A search of 1,330 trials on interatomic potentials, ranked by the learned PET-MAD, varied the grains' slide, the boundary's number of atoms and its repeat, at the crystal's composition. r²SCAN relaxed the lowest candidates, and this is the lowest of those that ended soundly, or the simplest that ties with it."}, "doubts": ["Some of these results are doubtful; see the notes after them."], "in_the_perfect_crystal": [{"defect": "Pd on a site", "searched": {"PET-MAD": {"starts": 5, "forms": 1}, "r²SCAN": {"forms": 1}}, "forms": [{"form": "A", "Pd": {"neighbours_A": {"Ru": [2.67, 2.67, 2.67, 2.67, 2.67, 2.67, 2.72, 2.72, 2.72, 2.72, 2.72, 2.72]}, "next_atom_beyond_those_A": 3.78, "Voronoi_volume_A3": 13.9, "from_the_nearest_Ru_site_A": 0.0, "Bader_charge_e": -0.28}, "over_the_lowest_form_eV": {"r²SCAN": 0.0}}], "lowest_form_over_the_lowest_state_of_Pd_here_eV": {"r²SCAN": 0.0, "PBEsol": 0.0, "RPBE": 0.0}}, {"defect": "Pd in place of Ru, with one Ru vacancy", "searched": {"PET-MAD": {"starts": 40, "forms": 8, "paths": 27}, "r²SCAN": {"forms": 3, "paths": 3, "further_tops_looked_at": 1}}, "forms": [{"form": "A", "Pd": {"neighbours_A": {"Ru": [2.66, 2.66, 2.66, 2.66, 2.69, 2.69, 2.7, 2.7, 2.74, 2.74, 2.79]}, "next_atom_beyond_those_A": 3.73, "Voronoi_volume_A3": 15.0, "from_the_nearest_Ru_site_A": 0.05, "Bader_charge_e": -0.29}, "emptiest_Ru_site_before_it_was_emptied": {"neighbours_A": {"Ru": [2.64, 2.64, 2.64, 2.64, 2.64, 2.64, 2.7, 2.7, 2.7, 2.7, 2.7, 2.7]}, "next_atom_beyond_those_A": 3.78, "Voronoi_volume_A3": 13.5}, "nearest_atom_to_that_site_now_A": 2.61, "Pd_to_that_A": 2.66, "over_the_lowest_form_eV": {"r²SCAN": 0.0}}, {"form": "B", "Pd": {"neighbours_A": {"Ru": [2.64, 2.64, 2.68, 2.68, 2.68, 2.71, 2.71, 2.71, 2.72, 2.75, 2.75]}, "next_atom_beyond_those_A": 3.73, "Voronoi_volume_A3": 15.1, "from_the_nearest_Ru_site_A": 0.06, "Bader_charge_e": -0.28}, "emptiest_Ru_site_before_it_was_emptied": {"neighbours_A": {"Ru": [2.64, 2.64, 2.64, 2.64, 2.64, 2.64, 2.7, 2.7, 2.7, 2.7, 2.7, 2.7]}, "next_atom_beyond_those_A": 3.78, "Voronoi_volume_A3": 13.5}, "nearest_atom_to_that_site_now_A": 2.58, "Pd_to_that_A": 2.58, "over_the_lowest_form_eV": {"r²SCAN": 0.01}}, {"form": "C", "Pd": {"neighbours_A": {"Ru": [2.67, 2.67, 2.67, 2.67, 2.67, 2.67, 2.72, 2.72, 2.72, 2.72, 2.73, 2.73]}, "next_atom_beyond_those_A": 3.77, "Voronoi_volume_A3": 13.9, "from_the_nearest_Ru_site_A": 0.0, "Bader_charge_e": -0.28}, "emptiest_Ru_site_before_it_was_emptied": {"neighbours_A": {"Ru": [2.64, 2.64, 2.64, 2.64, 2.64, 2.64, 2.7, 2.7, 2.7, 2.7, 2.7, 2.7]}, "next_atom_beyond_those_A": 3.78, "Voronoi_volume_A3": 13.5}, "nearest_atom_to_that_site_now_A": 2.61, "Pd_to_that_A": 4.69, "over_the_lowest_form_eV": {"r²SCAN": 0.23}}], "lowest_form_over_the_lowest_state_of_Pd_here_eV": {"r²SCAN": 2.6, "PBEsol": 2.83, "RPBE": 2.43}, "main_hops": [{"hop": 1, "between_forms": ["A", "A"], "atoms_that_move_A": [["Pd", 2.61]], "Pd_at_the_top": {"neighbours_A": {"Ru": [2.42, 2.48, 2.48, 2.59, 2.83, 2.83, 2.83, 2.84]}, "next_atom_beyond_those_A": 3.47, "Voronoi_volume_A3": 17.1, "Bader_charge_e": -0.19}, "top_over_its_two_ends_eV": {"r²SCAN": [1.9, 1.9]}, "top_over_the_lowest_form_eV": {"r²SCAN": 1.9}}, {"hop": 2, "between_forms": ["A", "C"], "atoms_that_move_A": [["Ru", 2.66]], "Ru_at_the_top": {"neighbours_A": {"Ru": [2.4, 2.44, 2.44, 2.54, 2.8, 2.8, 2.83, 2.83]}, "next_atom_beyond_those_A": 3.46, "Voronoi_volume_A3": 16.8, "Bader_charge_e": 0.09}, "top_over_its_two_ends_eV": {"r²SCAN": [2.38, 2.15]}, "top_over_the_lowest_form_eV": {"r²SCAN": 2.38}}], "lowest_route_in_any_direction": {"hops_in_a_repeat": 5, "repeat_A": 2.7, "highest_hop": 2, "migration_barrier_eV": {"r²SCAN": 2.38, "PBEsol": 2.46, "RPBE": 2.19}}}, {"defect": "Pd as an interstitial, or on a site beside an interstitial Ru atom", "not_calculated": "The learned potential put this defect's forms, and any routes that it found, over 1 eV above another's."}], "at_the_boundary": [{"defect": "Pd on a site", "searched": {"PET-MAD": {"starts": 35, "forms": 19}, "r²SCAN": {"forms": 1}}, "forms": [{"form": "A", "Pd": {"height_A": 0.74, "neighbours_A": {"Ru": [2.67, 2.76, 2.83, 2.83, 2.83, 2.89, 2.89, 2.92, 2.92, 2.99, 2.99, 3.17, 3.24]}, "next_atom_beyond_those_A": 3.45, "Voronoi_volume_A3": 17.1, "from_the_nearest_Ru_site_A": 0.26, "Bader_charge_e": -0.21}, "over_the_lowest_form_eV": {"r²SCAN": 0.0}}], "lowest_form_over_the_lowest_state_of_Pd_here_eV": {"r²SCAN": 0.0, "PBEsol": 0.0, "RPBE": 0.0}}, {"defect": "Pd in place of Ru, with one Ru vacancy", "searched": {"PET-MAD": {"starts": 292, "forms": 266, "paths": 433}, "r²SCAN": {"forms": 30, "paths": 25, "further_tops_looked_at": 5}}, "forms": [{"form": "A", "Pd": {"height_A": 0.76, "neighbours_A": {"Ru": [2.76, 2.76, 2.84, 2.84, 2.85, 2.86, 2.86, 2.89, 3.05, 3.09, 3.11, 3.16]}, "next_atom_beyond_those_A": 3.67, "Voronoi_volume_A3": 18.2, "from_the_nearest_Ru_site_A": 0.43, "Bader_charge_e": -0.23}, "emptiest_Ru_site_before_it_was_emptied": {"height_A": 0.61, "neighbours_A": {"Ru": [2.38, 2.41, 2.55, 2.62, 2.62, 2.65, 2.65, 2.69, 2.91, 3.07, 3.07]}, "next_atom_beyond_those_A": 3.51, "Voronoi_volume_A3": 14.0}, "nearest_atom_to_that_site_now_A": 2.05, "Pd_to_that_A": 2.05, "over_the_lowest_form_eV": {"r²SCAN": 0.0}}, {"form": "B", "Pd": {"height_A": 1.42, "neighbours_A": {"Ru": [2.62, 2.63, 2.63, 2.74, 2.74, 2.77, 2.77, 2.77, 2.81, 2.85, 3.21]}, "next_atom_beyond_those_A": 3.7, "Voronoi_volume_A3": 16.4, "from_the_nearest_Ru_site_A": 0.38, "Bader_charge_e": -0.27}, "emptiest_Ru_site_before_it_was_emptied": {"height_A": 0.61, "neighbours_A": {"Ru": [2.38, 2.41, 2.55, 2.62, 2.62, 2.65, 2.65, 2.69, 2.91, 3.07, 3.07]}, "next_atom_beyond_those_A": 3.51, "Voronoi_volume_A3": 14.0}, "nearest_atom_to_that_site_now_A": 2.02, "Pd_to_that_A": 2.02, "over_the_lowest_form_eV": {"r²SCAN": 0.51}}, {"form": "C", "Pd": {"height_A": 3.11, "neighbours_A": {"Ru": [2.49, 2.6, 2.63, 2.64, 2.65, 2.67, 2.69, 2.71, 2.75, 2.95]}, "next_atom_beyond_those_A": 3.59, "Voronoi_volume_A3": 15.3, "from_the_nearest_Ru_site_A": 0.08, "Bader_charge_e": -0.28}, "emptiest_Ru_site_before_it_was_emptied": {"height_A": 1.77, "neighbours_A": {"Ru": [2.38, 2.56, 2.58, 2.58, 2.59, 2.6, 2.66, 2.66, 2.75, 2.75, 2.88]}, "next_atom_beyond_those_A": 3.57, "Voronoi_volume_A3": 13.3}, "nearest_atom_to_that_site_now_A": 2.09, "Pd_to_that_A": 2.55, "over_the_lowest_form_eV": {"r²SCAN": 0.63}}, {"form": "D", "Pd": {"height_A": 1.77, "neighbours_A": {"Ru": [2.42, 2.55, 2.59, 2.6, 2.6, 2.66, 2.71, 2.71, 2.83, 2.83, 2.84]}, "next_atom_beyond_those_A": 3.49, "Voronoi_volume_A3": 13.8, "from_the_nearest_Ru_site_A": 0.1, "Bader_charge_e": -0.28}, "emptiest_Ru_site_before_it_was_emptied": {"height_A": 0.61, "neighbours_A": {"Ru": [2.38, 2.41, 2.55, 2.62, 2.62, 2.65, 2.65, 2.69, 2.91, 3.07, 3.07]}, "next_atom_beyond_those_A": 3.51, "Voronoi_volume_A3": 14.0}, "nearest_atom_to_that_site_now_A": 2.13, "Pd_to_that_A": 4.88, "over_the_lowest_form_eV": {"r²SCAN": 0.74}}, {"form": "E", "Pd": {"height_A": 1.84, "neighbours_A": {"Ru": [2.41, 2.49, 2.51, 2.6, 2.6, 2.65, 2.65, 2.7, 2.86, 3.08, 3.08]}, "next_atom_beyond_those_A": 3.44, "Voronoi_volume_A3": 13.9, "from_the_nearest_Ru_site_A": 0.08, "Bader_charge_e": -0.31}, "emptiest_Ru_site_before_it_was_emptied": {"height_A": 1.77, "neighbours_A": {"Ru": [2.38, 2.56, 2.58, 2.58, 2.59, 2.6, 2.66, 2.66, 2.75, 2.75, 2.88]}, "next_atom_beyond_those_A": 3.57, "Voronoi_volume_A3": 13.3}, "nearest_atom_to_that_site_now_A": 2.09, "Pd_to_that_A": 4.26, "over_the_lowest_form_eV": {"r²SCAN": 0.82}}, {"form": "F", "Pd": {"height_A": 2.06, "neighbours_A": {"Ru": [2.63, 2.65, 2.69, 2.7, 2.71, 2.73, 2.74, 2.76, 2.76, 2.77, 2.81]}, "next_atom_beyond_those_A": 3.39, "Voronoi_volume_A3": 15.5, "from_the_nearest_Ru_site_A": 0.11, "Bader_charge_e": -0.27}, "emptiest_Ru_site_before_it_was_emptied": {"height_A": 1.97, "neighbours_A": {"Ru": [2.56, 2.6, 2.62, 2.62, 2.63, 2.63, 2.63, 2.65, 2.65, 2.65, 2.9]}, "next_atom_beyond_those_A": 3.69, "Voronoi_volume_A3": 13.7}, "nearest_atom_to_that_site_now_A": 2.4, "Pd_to_that_A": 2.54, "over_the_lowest_form_eV": {"r²SCAN": 1.33}}, {"form": "G", "Pd": {"height_A": 1.98, "neighbours_A": {"Ru": [2.55, 2.59, 2.61, 2.63, 2.65, 2.68, 2.7, 2.71, 2.76, 2.86]}, "next_atom_beyond_those_A": 3.63, "Voronoi_volume_A3": 15.5, "from_the_nearest_Ru_site_A": 0.08, "Bader_charge_e": -0.3}, "emptiest_Ru_site_before_it_was_emptied": {"height_A": 2.08, "neighbours_A": {"Ru": [2.64, 2.64, 2.65, 2.65, 2.67, 2.69, 2.71, 2.71, 2.71, 2.74, 2.77, 2.79]}, "next_atom_beyond_those_A": 3.6, "Voronoi_volume_A3": 13.9}, "nearest_atom_to_that_site_now_A": 2.58, "Pd_to_that_A": 2.58, "over_the_lowest_form_eV": {"r²SCAN": 1.7}}], "main_hops": [{"hop": 1, "between_forms": ["C", "E"], "atoms_that_move_A": [["Ru", 2.54], ["Pd", 2.53]], "Pd_at_the_top": {"height_A": 1.95, "neighbours_A": {"Ru": [2.47, 2.48, 2.49, 2.56, 2.6, 2.64, 2.69, 2.87, 2.94, 2.96]}, "next_atom_beyond_those_A": 3.35, "Voronoi_volume_A3": 14.4, "Bader_charge_e": -0.3}, "top_over_its_two_ends_eV": {"r²SCAN": [1.07, 0.88]}, "top_over_the_lowest_form_eV": {"r²SCAN": 1.7}}, {"hop": 2, "between_forms": ["one that isn't listed", "one that isn't listed"], "atoms_that_move_A": [["Ru", 2.57], ["Ru", 2.57]], "Ru_at_the_top": {"height_A": 1.31, "neighbours_A": {"Ru": [2.35, 2.41, 2.55, 2.6, 2.63, 2.72, 2.85]}, "next_atom_beyond_those_A": 3.1, "Voronoi_volume_A3": 16.0, "Bader_charge_e": 0.04}, "top_over_the_lowest_form_eV": {"r²SCAN": 1.92}}, {"hop": 3, "between_forms": ["D", "B"], "atoms_that_move_A": [["Ru", 2.6], ["Ru", 2.58]], "Ru_at_the_top": {"height_A": 1.32, "neighbours_A": {"Ru": [2.36, 2.41, 2.55, 2.59, 2.63, 2.78, 2.86]}, "next_atom_beyond_those_A": 3.13, "Voronoi_volume_A3": 16.0, "Bader_charge_e": 0.04}, "top_over_its_two_ends_eV": {"r²SCAN": [1.23, 1.45]}, "top_over_the_lowest_form_eV": {"r²SCAN": 1.97}}, {"hop": 4, "between_forms": ["one that isn't listed", "one that isn't listed"], "atoms_that_move_A": [["Ru", 2.65]], "Ru_at_the_top": {"height_A": 1.07, "neighbours_A": {"Ru": [2.44, 2.44, 2.44, 2.55, 2.68, 2.69, 2.69]}, "next_atom_beyond_those_A": 3.03, "Voronoi_volume_A3": 16.1, "Bader_charge_e": 0.02, "moment_muB": -0.0}, "top_over_the_lowest_form_eV": {"r²SCAN": 2.62}}, {"hop": 5, "between_forms": ["G", "F"], "atoms_that_move_A": [["Pd", 2.47]], "Pd_at_the_top": {"height_A": 1.93, "neighbours_A": {"Ru": [2.47, 2.54, 2.55, 2.6, 2.61]}, "next_atom_beyond_those_A": 3.0, "Voronoi_volume_A3": 17.5, "Bader_charge_e": -0.22}, "top_over_its_two_ends_eV": {"r²SCAN": [0.96, 1.34]}, "top_over_the_lowest_form_eV": {"r²SCAN": 2.66}}], "lowest_route_along_[0001]": {"hops_in_a_repeat": 9, "repeat_A": {"[0001]": 4.26, "[4-510]": 0.0}, "highest_hop": 3, "migration_barrier_eV": {"r²SCAN": 1.97, "PBEsol": 1.95, "RPBE": 1.87}}, "lowest_route_along_[4-510]": {"hops_in_a_repeat": 16, "repeat_A": {"[0001]": 0.0, "[4-510]": 7.15}, "highest_hop": 5, "migration_barrier_eV": {"r²SCAN": 2.66, "PBEsol": 2.88, "RPBE": 2.53}}}, {"defect": "Pd as an interstitial, or on a site beside an interstitial Ru atom", "searched": {"PET-MAD": {"starts": 209, "forms": 132, "paths": 1303}, "r²SCAN": {"forms": 18, "paths": 14, "further_tops_looked_at": 19}}, "forms": [{"form": "A", "Pd": {"height_A": 0.61, "neighbours_A": {"Ru": [2.7, 2.82, 2.83, 2.93, 2.93, 2.93, 2.94, 2.95, 2.95, 2.98, 2.98, 3.37, 3.39, 3.42, 3.47, 3.55, 3.55]}, "next_atom_beyond_those_A": 4.39, "Voronoi_volume_A3": 18.0, "from_the_nearest_Ru_site_A": 0.38, "Bader_charge_e": -0.2}, "Ru_atom_farthest_off_a_site": {"height_A": 0.48, "neighbours_A": {"Ru": [2.14, 2.47, 2.55, 2.56, 2.58, 2.59, 2.62, 2.63, 2.69]}, "next_atom_beyond_those_A": 3.46, "Voronoi_volume_A3": 13.3, "from_the_nearest_Ru_site_A": 1.48}, "Pd_to_that_A": 4.4, "host_atoms_well_off_their_sites": 1, "over_the_lowest_form_eV": {"r²SCAN": 0.0}}, {"form": "B", "Pd": {"height_A": 0.61, "neighbours_A": {"Ru": [2.71, 2.89, 2.89, 2.91, 2.92, 2.92, 2.92, 2.94, 2.94, 2.95, 2.96, 3.15, 3.15, 3.44, 3.47, 3.49, 3.53, 3.59, 3.59]}, "next_atom_beyond_those_A": 4.47, "Voronoi_volume_A3": 17.8, "from_the_nearest_Ru_site_A": 0.39, "Bader_charge_e": -0.17}, "Ru_atom_farthest_off_a_site": {"height_A": 0.59, "neighbours_A": {"Ru": [2.23, 2.38, 2.38, 2.51, 2.52]}, "next_atom_beyond_those_A": 2.86, "Voronoi_volume_A3": 14.2, "from_the_nearest_Ru_site_A": 1.22}, "Pd_to_that_A": 3.15, "host_atoms_well_off_their_sites": 2, "over_the_lowest_form_eV": {"r²SCAN": 0.02}}, {"form": "C", "Pd": {"height_A": 2.38, "neighbours_A": {"Ru": [2.58, 2.59, 2.62, 2.64, 2.73, 2.74, 2.75, 2.8, 2.82, 2.88, 3.23]}, "next_atom_beyond_those_A": 3.68, "Voronoi_volume_A3": 15.7, "from_the_nearest_Ru_site_A": 0.15, "Bader_charge_e": -0.28}, "Ru_atom_farthest_off_a_site": {"height_A": 0.48, "neighbours_A": {"Ru": [2.15, 2.47, 2.55, 2.56, 2.58, 2.58, 2.65, 2.65, 2.7]}, "next_atom_beyond_those_A": 3.48, "Voronoi_volume_A3": 13.4, "from_the_nearest_Ru_site_A": 1.48}, "Pd_to_that_A": 3.78, "host_atoms_well_off_their_sites": 2, "over_the_lowest_form_eV": {"r²SCAN": 0.54}}, {"form": "D", "Pd": {"height_A": 2.15, "neighbours_A": {"Ru": [2.64, 2.65, 2.67, 2.67, 2.69, 2.69, 2.7, 2.7, 2.73, 2.77, 2.81, 2.81]}, "next_atom_beyond_those_A": 3.61, "Voronoi_volume_A3": 14.1, "from_the_nearest_Ru_site_A": 0.08, "Bader_charge_e": -0.28}, "Ru_atom_farthest_off_a_site": {"height_A": 0.47, "neighbours_A": {"Ru": [2.13, 2.48, 2.55, 2.55, 2.56, 2.57, 2.62, 2.64, 2.69]}, "next_atom_beyond_those_A": 3.45, "Voronoi_volume_A3": 13.2, "from_the_nearest_Ru_site_A": 1.47}, "Pd_to_that_A": 4.48, "host_atoms_well_off_their_sites": 1, "over_the_lowest_form_eV": {"r²SCAN": 0.69}}, {"form": "E", "Pd": {"height_A": 1.39, "neighbours_A": {"Ru": [2.43, 2.57, 2.63, 2.65, 2.65, 2.66, 2.75, 2.75, 2.76, 2.92]}, "next_atom_beyond_those_A": 3.37, "Voronoi_volume_A3": 14.8, "from_the_nearest_Ru_site_A": 0.37, "Bader_charge_e": -0.31}, "Ru_atom_farthest_off_a_site": {"height_A": 0.6, "neighbours_A": {"Ru": [2.23, 2.37, 2.38, 2.52, 2.54]}, "next_atom_beyond_those_A": 2.85, "Voronoi_volume_A3": 14.3, "from_the_nearest_Ru_site_A": 1.24}, "Pd_to_that_A": 3.99, "host_atoms_well_off_their_sites": 2, "over_the_lowest_form_eV": {"r²SCAN": 0.72}}, {"form": "F", "Pd": {"height_A": 1.69, "neighbours_A": {"Ru": [2.24, 2.47, 2.56, 2.57, 2.58, 2.59, 2.65, 2.65, 2.73]}, "next_atom_beyond_those_A": 3.54, "Voronoi_volume_A3": 13.8, "from_the_nearest_Ru_site_A": 0.71, "Bader_charge_e": -0.29}, "Ru_atom_farthest_off_a_site": {"height_A": 0.55, "neighbours_A": {"Pd": [2.24], "Ru": [2.42, 2.51, 2.55, 2.56, 2.6, 2.62, 2.63, 2.67]}, "next_atom_beyond_those_A": 3.5, "Voronoi_volume_A3": 13.3, "from_the_nearest_Ru_site_A": 1.55}, "Pd_to_that_A": 2.24, "host_atoms_well_off_their_sites": 2, "over_the_lowest_form_eV": {"r²SCAN": 0.92}}], "main_hops": [{"hop": 1, "between_forms": ["C", "F"], "atoms_that_move_A": [["Ru", 2.4], ["Pd", 2.36]], "Pd_at_the_top": {"height_A": 1.77, "neighbours_A": {"Ru": [2.31, 2.45, 2.49, 2.5, 2.54, 2.68, 2.81, 2.95]}, "next_atom_beyond_those_A": 3.06, "Voronoi_volume_A3": 14.5, "Bader_charge_e": -0.28}, "top_over_its_two_ends_eV": {"r²SCAN": [1.03, 0.65]}, "top_over_the_lowest_form_eV": {"r²SCAN": 1.57}}, {"hop": 2, "between_forms": ["D", "E"], "atoms_that_move_A": [["Ru", 2.63], ["Pd", 2.6], ["Ru", 2.51], ["Ru", 2.21], ["Ru", 1.27]], "Pd_at_the_top": {"height_A": 1.47, "neighbours_A": {"Ru": [2.46, 2.58, 2.59, 2.59, 2.68, 2.73, 2.79, 2.81, 2.83]}, "next_atom_beyond_those_A": 3.14, "Voronoi_volume_A3": 15.6, "Bader_charge_e": -0.28}, "top_over_its_two_ends_eV": {"r²SCAN": [2.8, 2.77]}, "top_over_the_lowest_form_eV": {"r²SCAN": 3.49}}, {"hop": 3, "between_forms": ["D", "D"], "atoms_that_move_A": [["Ru", 2.79], ["Ru", 2.56], ["Ru", 2.5]], "Ru_at_the_top": {"height_A": 1.73, "neighbours_A": {"Ru": [2.29, 2.36, 2.36, 2.49, 2.53, 2.62], "Pd": [2.82]}, "next_atom_beyond_those_A": 2.92, "Voronoi_volume_A3": 13.7, "Bader_charge_e": 0.08}, "top_over_its_two_ends_eV": {"r²SCAN": [2.84, 2.84]}, "top_over_the_lowest_form_eV": {"r²SCAN": 3.53}}, {"hop": 4, "between_forms": ["one that isn't listed", "one that isn't listed"], "atoms_that_move_A": [["Ru", 2.56], ["Ru", 2.43]], "Ru_at_the_top": {"height_A": 1.56, "neighbours_A": {"Ru": [2.5, 2.5, 2.5, 2.56, 2.57, 2.6, 2.81, 2.81]}, "next_atom_beyond_those_A": 3.13, "Voronoi_volume_A3": 15.9, "Bader_charge_e": 0.01}, "top_over_the_lowest_form_eV": {"r²SCAN": 3.54}}], "lowest_route_along_[0001]": {"hops_in_a_repeat": 3, "repeat_A": {"[0001]": 4.26, "[4-510]": 0.0}, "highest_hop": 1, "migration_barrier_eV": {"r²SCAN": 1.57, "PBEsol": 1.6, "RPBE": 1.52}}, "lowest_route_along_[4-510]": {"hops_in_a_repeat": 7, "repeat_A": {"[0001]": 0.0, "[4-510]": 7.15}, "highest_hop": 4, "migration_barrier_eV": {"r²SCAN": 3.54, "PBEsol": 3.84, "RPBE": 3.38}}}], "result": {"in the perfect crystal": {"carried_in_r²SCAN_by": "Pd in place of Ru, with one Ru vacancy", "activation_energy_eV": {"r²SCAN": 4.98, "PBEsol": 5.29, "RPBE": 4.62}}, "along [0001]": {"carried_in_r²SCAN_by": "Pd as an interstitial, or on a site beside an interstitial Ru atom", "activation_energy_eV": {"r²SCAN": 2.87, "PBEsol": 2.99, "RPBE": 2.74}}, "along [4-510]": {"carried_in_r²SCAN_by": "Pd in place of Ru, with one Ru vacancy", "activation_energy_eV": {"r²SCAN": 3.83, "PBEsol": 4.13, "RPBE": 3.61}}, "segregation_energy_eV_negative_if_bound": {"r²SCAN": -0.82, "PBEsol": -0.76, "RPBE": -0.79}, "easiest_top_over_the_lowest_state_in_the_perfect_crystal_eV": {"r²SCAN": 2.06, "PBEsol": 2.23, "RPBE": 1.94}, "easiest_direction_less_the_perfect_crystal_eV": {"r²SCAN": -2.1, "PBEsol": -2.29, "RPBE": -1.89}, "agreement": "The methods agree on the sign. In r²SCAN, PBEsol and RPBE the activation energy is lower along the boundary. They span 0.40 eV, or 17% of the largest.", "with_the_segregation_energy_counted": {"about": "That difference plus the segregation energy is the change in the activation energy of the flux of Pd, while it's dilute and in equilibrium with the perfect crystal. A strongly bound one soon fills its sites, and then gains less.", "easiest_direction_less_the_perfect_crystal_eV": {"r²SCAN": -2.92, "PBEsol": -3.05, "RPBE": -2.68}, "agreement": "The methods agree on the sign. In r²SCAN, PBEsol and RPBE that flux has a lower activation energy along the boundary. They span 0.37 eV, or 12% of the largest."}, "log10_rates": {"about": "The common logarithm of (kT/h) exp(−E/kT), per second, with that activation energy as E. The prefactor is assumed, and entropies and correlation are left out, so it may be off by a few powers of ten.", "at_100_C": {"easiest direction": {"r²SCAN": -25.9, "PBEsol": -27.5, "RPBE": -24.1, "spread": 3.4}, "perfect crystal": {"r²SCAN": -54.4, "PBEsol": -58.6, "RPBE": -49.5, "spread": 9.1}}, "at_400_C": {"easiest direction": {"r²SCAN": -8.3, "PBEsol": -9.2, "RPBE": -7.4, "spread": 1.8}, "perfect crystal": {"r²SCAN": -24.1, "PBEsol": -26.5, "RPBE": -21.4, "spread": 5.1}}}}, "structures": {"of": "Pd as an interstitial, or on a site beside an interstitial Ru atom, at the boundary, relaxed in r²SCAN", "cell_A": [[4.2623, 7.1544, 0.0], [-4.2623, 7.1544, 0.0], [0.0, 0.0, 24.4834]], "boundary_at_z_A": 12.24, "symbols": "Ru Ru Ru Ru Ru Ru Ru Ru Ru Ru Ru Ru Ru Ru Ru Ru Ru Ru Ru Ru Ru Ru Ru Ru Ru Ru Ru Ru Ru Ru Ru Ru Ru Ru Ru Ru Ru Ru Ru Ru Ru Ru Ru Ru Ru Ru Ru Ru Ru Ru Ru Ru Ru Ru Ru Ru Ru Ru Ru Ru Ru Ru Ru Ru Ru Ru Ru Ru Ru Ru Ru Ru Ru Ru Ru Ru Ru Ru Ru Ru Ru Ru Ru Ru Ru Ru Ru Ru Ru Ru Ru Ru Ru Ru Ru Ru Ru Ru Ru Ru Ru Ru Ru Ru Ru Ru Ru Ru Pd", "lowest_form_A": [[1.07, 2.71, 0.56], [3.2, 4.31, 0.59], [1.07, 0.13, 0.99], [3.2, 1.68, 1.77], [1.07, 2.33, 22.51], [3.2, 6.45, 23.43], [1.07, 4.99, 23.68], [3.2, 1.66, 23.88], [1.07, 9.87, 0.56], [3.2, 11.46, 0.59], [1.07, 7.28, 0.99], [3.2, 8.84, 1.77], [1.07, 9.48, 22.51], [3.2, 13.6, 23.43], [1.07, 12.14, 23.68], [3.2, 8.81, 23.88], [1.07, 4.82, 2.04], [3.2, 6.3, 2.31], [1.07, 2.25, 3.1], [3.2, 3.8, 3.27], [1.07, 6.86, 3.8], [3.2, 1.22, 4.25], [1.07, 4.31, 4.74], [3.2, 5.85, 4.99], [1.07, 1.75, 5.68], [3.2, 3.28, 5.93], [1.07, 6.36, 6.47], [3.2, 0.73, 6.85], [1.07, 3.8, 7.39], [3.2, 5.34, 7.62], [1.08, 1.25, 8.3], [3.2, 2.77, 8.59], [1.07, 5.87, 9.08], [3.2, 0.21, 9.45], [1.07, 3.3, 10.07], [3.2, 4.79, 10.23], [3.19, 6.87, 11.76], [3.2, 2.29, 11.29], [1.04, 5.39, 11.61], [3.2, 4.4, 12.83], [1.07, 2.79, 12.83], [3.2, 6.92, 13.89], [1.04, 5.43, 14.04], [3.2, 2.33, 14.38], [1.11, 0.81, 14.72], [3.2, 4.84, 15.42], [1.07, 3.35, 15.59], [3.2, 0.26, 16.21], [1.07, 5.92, 16.58], [3.2, 2.83, 17.07], [1.08, 1.31, 17.35], [3.2, 5.41, 18.04], [1.07, 3.87, 18.27], [3.2, 0.79, 18.8], [1.07, 6.43, 19.21], [3.2, 3.36, 19.73], [1.07, 1.82, 19.96], [3.2, 5.9, 20.68], [1.07, 4.38, 20.94], [3.2, 1.3, 21.38], [1.06, 6.95, 21.82], [3.2, 3.9, 22.42], [1.07, 11.98, 2.04], [3.2, 13.46, 2.31], [1.06, 9.4, 3.1], [3.2, 10.95, 3.27], [1.07, 14.01, 3.8], [3.2, 8.38, 4.24], [1.07, 11.46, 4.74], [3.2, 13.0, 5.0], [1.06, 8.9, 5.68], [3.2, 10.44, 5.93], [1.06, 13.52, 6.47], [3.2, 7.89, 6.8], [1.06, 10.96, 7.39], [3.2, 12.49, 7.63], [1.06, 8.41, 8.3], [3.2, 9.94, 8.6], [1.06, 13.02, 9.08], [3.2, 7.42, 9.34], [1.06, 10.45, 10.07], [3.2, 11.98, 10.23], [1.02, 7.92, 10.94], [3.2, 9.42, 11.3], [1.09, 12.54, 11.61], [3.2, 11.55, 12.83], [1.06, 9.95, 12.83], [1.11, 0.77, 10.94], [1.1, 12.58, 14.04], [3.2, 9.45, 14.37], [1.02, 7.96, 14.72], [3.2, 12.04, 15.43], [1.06, 10.5, 15.59], [3.2, 7.47, 16.31], [1.06, 13.07, 16.58], [3.2, 10.0, 17.06], [1.06, 8.46, 17.35], [3.2, 12.56, 18.04], [1.06, 11.03, 18.27], [3.2, 7.96, 18.84], [1.06, 13.58, 19.21], [3.2, 10.51, 19.73], [1.06, 8.98, 19.96], [3.2, 13.06, 20.67], [1.06, 11.54, 20.94], [3.2, 8.47, 21.38], [1.07, 14.11, 21.82], [3.2, 11.05, 22.42], [3.2, 14.25, 12.86]], "top_of_the_easiest_route_A": [[1.07, 2.71, 0.56], [3.2, 4.31, 0.59], [1.07, 0.13, 0.99], [3.2, 1.68, 1.77], [1.07, 2.33, 22.51], [3.2, 6.45, 23.43], [1.07, 4.99, 23.68], [3.2, 1.66, 23.88], [1.07, 9.87, 0.56], [3.2, 11.46, 0.59], [1.07, 7.28, 0.99], [3.2, 8.84, 1.77], [1.07, 9.48, 22.51], [3.2, 13.6, 23.43], [1.07, 12.14, 23.68], [3.2, 8.81, 23.88], [1.07, 4.82, 2.05], [3.2, 6.3, 2.31], [1.07, 2.24, 3.1], [3.2, 3.8, 3.27], [1.07, 6.86, 3.8], [3.2, 1.22, 4.25], [1.07, 4.31, 4.73], [3.2, 5.84, 5.0], [1.06, 1.75, 5.68], [3.2, 3.28, 5.93], [1.07, 6.36, 6.47], [3.2, 0.73, 6.81], [1.06, 3.8, 7.39], [3.2, 5.34, 7.64], [1.06, 1.24, 8.3], [3.2, 2.77, 8.59], [1.08, 5.87, 9.08], [3.18, 0.26, 9.4], [1.06, 3.28, 10.05], [3.2, 4.83, 10.23], [1.04, 0.78, 10.97], [3.18, 2.26, 11.3], [1.09, 5.31, 11.58], [3.15, 4.37, 12.83], [1.04, 2.8, 12.84], [3.14, 6.9, 12.2], [1.07, 5.54, 14.01], [3.22, 2.37, 14.43], [3.15, 4.87, 15.44], [1.05, 3.31, 15.57], [3.29, 0.3, 16.36], [1.07, 5.88, 16.59], [3.16, 2.83, 17.07], [1.06, 1.3, 17.35], [3.2, 5.42, 18.03], [1.06, 3.88, 18.28], [3.2, 0.8, 18.85], [1.07, 6.42, 19.21], [3.2, 3.36, 19.74], [1.06, 1.82, 19.93], [3.2, 5.9, 20.68], [1.06, 4.38, 20.95], [3.19, 1.31, 21.39], [1.07, 6.96, 21.82], [3.2, 3.89, 22.42], [1.07, 11.98, 2.04], [3.2, 13.46, 2.31], [1.07, 9.4, 3.1], [3.2, 10.95, 3.27], [1.07, 14.01, 3.8], [3.2, 8.37, 4.25], [1.07, 11.46, 4.74], [3.2, 13.0, 4.99], [1.07, 8.91, 5.68], [3.2, 10.44, 5.93], [1.07, 13.51, 6.47], [3.2, 7.88, 6.83], [1.07, 10.96, 7.39], [3.2, 12.49, 7.63], [1.07, 8.4, 8.3], [3.2, 9.92, 8.58], [1.07, 13.03, 9.08], [3.2, 7.38, 9.47], [1.07, 10.46, 10.07], [3.19, 11.98, 10.24], [1.12, 7.95, 10.9], [3.2, 9.46, 11.31], [1.02, 12.52, 11.62], [3.19, 11.59, 12.81], [1.04, 9.97, 12.82], [3.36, 14.0, 11.81], [1.0, 12.39, 14.06], [3.08, 9.56, 14.39], [1.05, 7.9, 14.63], [3.2, 12.02, 15.45], [1.03, 10.48, 15.66], [3.17, 7.43, 16.19], [1.05, 13.09, 16.55], [3.21, 9.99, 17.06], [1.1, 8.46, 17.37], [3.19, 12.56, 18.03], [1.06, 11.04, 18.26], [3.2, 7.94, 18.82], [1.06, 13.58, 19.21], [3.19, 10.51, 19.73], [1.07, 8.98, 19.96], [3.2, 13.06, 20.68], [1.07, 11.54, 20.96], [3.2, 8.47, 21.38], [1.07, 14.11, 21.82], [3.2, 11.04, 22.42], [0.26, 0.48, 14.06], [2.69, -0.08, 14.02]]}, "notes_on_the_results": {"doubts": ["For Pd as an interstitial, or on a site beside an interstitial Ru atom, at the boundary: in this narrow cell it can travel through its periodic image, by a closed row of displaced atoms or by leaving a part of itself behind, which is no lone defect's route. Such forms, and the hops whose proposed paths do so, were set aside. "]}, "run_times": ["search for forms and paths on the learned potential PET-MAD, 40 runs (95 to 109 atoms): 2 to 2,380 s each on 8 vCPUs (AMD EPYC, AMD EPYC 9755, Intel Xeon).", "search for forms and paths on the learned potential PET-MAD, 5 runs (107 to 109 atoms): 54 to 3,845 s each on 16 vCPUs (AMD EPYC, AMD EPYC 9755, Intel Xeon).", "force constants on the learned potential PET-MAD, from which DFT's optimiser starts, 37 runs (107 to 109 atoms): 27 to 222 s each on 8 vCPUs (AMD EPYC, AMD EPYC 9755, Intel Xeon).", "r²SCAN relaxations of forms, paths and saddles in the DFT code, 49 runs (107 to 109 atoms): 10 to 380 s each on one H100.", "r²SCAN single point, with a search for lower electronic states, in the DFT code, 23 runs (107 to 109 atoms): 36 to 53 s each on one H100.", "PBEsol stresses of the perfect crystal, for its lattice, in the DFT code (2 atoms): 13 s on 16 vCPUs (AMD EPYC).", "PBEsol single point, with a search for lower electronic states, in the DFT code, 17 runs (95 to 109 atoms): 238 to 746 s each on 8 vCPUs (AMD EPYC, AMD EPYC 9755, Intel Xeon).", "RPBE stresses of the perfect crystal, for its lattice, in the DFT code (2 atoms): 13 s on 16 vCPUs (AMD EPYC).", "RPBE single point, with a search for lower electronic states, in the DFT code, 17 runs (95 to 109 atoms): 251 to 947 s each on 8 vCPUs (AMD EPYC, AMD EPYC 9755, Intel Xeon).", "r²SCAN relaxations of forms, paths and saddles in the DFT code, 8 runs (95 to 107 atoms): 235 to 1,930 s each on 8 vCPUs (AMD EPYC 9755).", "r²SCAN single point, with a search for lower electronic states, in the DFT code (108 atoms): 37 s on one H200.", "r²SCAN single point, with a search for lower electronic states, in the DFT code, 7 runs (95 to 96 atoms): 676 to 1,147 s each on 8 vCPUs (AMD EPYC, AMD EPYC 9755)."]}